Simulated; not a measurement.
{"formula": "CdI2", "space_group": "P3m1", "property": "orbital make-up of the electronic states", "method": {"name": "r²SCAN+rVV10, with Löwdin's projections of the states", "program": "our DFT code", "known_error": "In our tests on 61 crystals, our DFT code and VASP agreed within 0.05 eV on a centre and 1 point on a share nine times in ten, but another choice of orbitals often changes a share by 10 to 60% of itself, and typically moves a centre by 0.1 eV, or by 0.3 for an early metal's d and 0.7 for a metal's p."}, "notes": ["Our DFT code projects the states on free atoms' orbitals, made orthogonal by Löwdin's method, and our own script averages over energy, so counts and shares are approximate.", "A shell's centre is the mean energy of the middle 80% of its filled states, over all its element's atoms, and its marks are the means around their 10% and 90% points. Its count includes its share of the bonds, so a formally empty shell has one too.", "In our tests against measurement (in arXiv:1505.05245 and arXiv:2007.11150), r²SCAN put the d states of Zn and Cd 1.6 to 3.2 eV too high.", "Energies are from the valence-band top, and states are counted down to −17 eV. A shell may have gaps between its marks, so its centre is a mean and needn't be a level. Weight in a distant band can pull a mark far out, and the centre too.", "The shares of the highest filled and the lowest empty state are means over any states that are degenerate with them. Those within 0.3 eV can differ, since a flatter band nearby can outweigh that state.", "These states are calculated without spin–orbit coupling, which would split I 5p.", "The remaining notes are on the crystal's structure and ground state.", "The gap of a halide in r²SCAN+rVV10 is typically 25 to 35% too narrow, by our tests.", "With spin–orbit coupling a gap in r²SCAN+rVV10 is usually too narrow, so it needn't be nearer the real one than the gap without."], "caution": "Some of these results are doubtful; see the notes after them.", "values": {"filled_shells": {"Cd 4d": {"electrons_per_atom": 10.0, "centre_eV": -7.71, "lower_mark_eV": -7.9, "upper_mark_eV": -7.6}, "I 5p": {"electrons_per_atom": 5.5, "centre_eV": -1.47, "lower_mark_eV": -3.4, "upper_mark_eV": -0.3}}, "shares_within_0.3_eV_of_the_valence_band_top_percent": {"I 5p": 97, "Cd 4d": 2, "the rest": 1}, "shares_within_0.3_eV_of_the_conduction_band_bottom_percent": {"I 5p": 32, "the rest": 68}, "shares_of_the_highest_filled_state_percent": {"I 5p": 97, "Cd 4d": 2}, "shares_of_the_lowest_empty_state_percent": {"I 5p": 31, "the rest": 69}}, "structure": {"cell": {"a": 4.246, "c": 34.468}, "sites": [["Cd", "1a", 0, 0, 0], ["Cd", "1a", 0, 0, 0.2001], ["Cd", "1a", 0, 0, 0.6], ["Cd", "1b", "1/3", "2/3", 0.4001], ["Cd", "1b", "1/3", "2/3", 0.8], ["I", "1a", 0, 0, 0.45], ["I", "1a", 0, 0, 0.8499], ["I", "1b", "1/3", "2/3", 0.0499], ["I", "1b", "1/3", "2/3", 0.25], ["I", "1b", "1/3", "2/3", 0.6499], ["I", "1c", "2/3", "1/3", 0.1502], ["I", "1c", "2/3", "1/3", 0.3502], ["I", "1c", "2/3", "1/3", 0.5501], ["I", "1c", "2/3", "1/3", 0.7501], ["I", "1c", "2/3", "1/3", 0.9501]], "relaxed_in": "r²SCAN+rVV10", "starting_structure": "a calculated one from the Materials Project"}, "ground_state": {"method": "r²SCAN+rVV10", "program": "our DFT code", "energy_above_hull_meV_per_atom": 0, "magnetic_order": "none"}, "notes_on_the_results": {"notes": ["The rest of the states lies in shells that aren't named, such as most elements' outer s, or in no orbital, as between the atoms. At the conduction-band bottom it is so large that the named shells are a poor description. Most metals' empty p shells aren't projected on, so their neighbours' counts and shares take in part of that weight.", "The remaining notes are on the crystal's structure and ground state.", "The ground state's band edges weren't searched for again with spin–orbit coupling, so its gap with that may be too wide."]}, "run_times": {"this_property": ["Our DFT code, r²SCAN+rVV10 single point with density of states (15 atoms, 147 k-points, 675-point k-mesh for the density of states): 51 s on 16 vCPUs (AMD EPYC)."]}}